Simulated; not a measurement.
{"formula": "MnNi3", "space_group": "C2/m", "property": "orbital make-up of the electronic states", "method": {"name": "r²SCAN, with Löwdin's projections of the states", "program": "our DFT code", "known_error": "In our tests on 61 crystals, our DFT code and VASP agreed within 0.05 eV on a centre and 1 point on a share nine times in ten, but another choice of orbitals often changes a share by 10 to 60% of itself, and typically moves a centre by 0.1 eV, or by 0.3 for an early metal's d and 0.7 for a metal's p."}, "notes": ["Our DFT code projects the states on free atoms' orbitals, made orthogonal by Löwdin's method, and our own script averages over energy, so counts and shares are approximate.", "A shell's centre is the mean energy of the middle 80% of its filled states, over all its element's atoms, and its marks are the means around their 10% and 90% points. Its count includes its share of the bonds, so a formally empty shell has one too.", "Energies are from the Fermi level, and states are counted down to −12 eV. A shell may have gaps between its marks, so its centre is a mean and needn't be a level. Weight in a distant band can pull a mark far out, and the centre too.", "Densities of states are of both spins, and are converged to about 5%, except beside narrow peaks and in dips. Those at the Fermi level are averaged over about 0.1 eV, so beside a steep edge they take in its tail.", "The rest of the states lies in shells that aren't named, such as most elements' outer s, or in no orbital, as between the atoms. Most metals' empty p shells aren't projected on, so their neighbours' counts and shares take in part of that weight.", "The remaining notes are on the crystal's structure and ground state.", "r²SCAN can give a metal moments that are too large, or that the real one lacks, and can choose the wrong order."], "structure": {"cell": {"a": 8.311, "b": 2.582, "c": 4.306, "beta": 101.39}, "sites": [["Mn", "2a", 0, 0, 0], ["Ni", "2d", 0, 0.5, 0.5], ["Ni", "4i", 0.2478, 0, 0.7373]], "relaxed_in": "r²SCAN", "starting_structure": "a calculated one from the Alexandria database"}, "values": {"filled_shells": {"Mn 3d": {"electrons_per_atom": 5.7, "centre_eV": -2.62, "lower_mark_eV": -4.7, "upper_mark_eV": -0.8}, "Ni 3d": {"electrons_per_atom": 8.8, "centre_eV": -2.21, "lower_mark_eV": -4.1, "upper_mark_eV": -0.8}}, "states_at_the_fermi_level_per_eV_per_atom": 0.76, "mean_states_per_eV_per_atom_in_ranges_from_the_fermi_level": {"−1.5 to 0 eV": 1.75, "−0.3 to 0 eV": 0.81, "0 to 0.3 eV": 0.69, "0 to 1.5 eV": 0.61}, "shares_at_the_fermi_level_percent": {"Ni 3d": 79, "Mn 3d": 8, "the rest": 13}, "states_at_the_fermi_level_per_eV_per_atom_of_its_element": {"Mn 3d": 0.24, "Ni 3d": 0.8}}, "ground_state": {"method": "r²SCAN", "program": "our DFT code", "energy_above_hull_meV_per_atom": 108, "magnetic_order": "ferromagnetic"}, "notes_on_the_results": {"notes": ["Within 1.5 eV of the Fermi level the density of states, per eV and atom and averaged over about 0.1 eV, is highest (2.73) at −1.25 eV. Within 1.5 eV of the Fermi level it is lowest (0.41) at +1.45 eV.", "The remaining notes are on the crystal's structure and ground state.", "The crystal lies 108 meV per atom above another structure of this formula, a measured one (COD 1523338) in space group Pm-3m."]}, "run_times": {"this_property": ["Our DFT code, r²SCAN single point with density of states (4 atoms, 1,764 k-points, 10,816-point k-mesh for the density of states, spin-polarised): 2.0 min on 16 vCPUs (Intel Xeon)."]}}